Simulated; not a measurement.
{"subject": "A step of wet etching: the Ge–Sn bond of GeF₃–SnH₃, attacked in water by OH⁻, with 3 further water molecules", "context": "The cluster is a free molecule that stands for one site of GeSn, with no lattice to hold it. The etchant is met in TMAH, KOH and ammonia baths. Clusters and etchants are crossed systematically, so this needn't be a workable etch, and one step's rate isn't a film's etch rate.", "cluster_smiles": "[F][Ge:1]([F])([F])[SnH3:2]", "etchant_smiles": "[OH-:3]", "numbered_atoms": "1 is the centre, 2 leaves it, and 3 or an atom like it attacks. Protons on N, O, S and halogens are free to move, so the names are of the starting forms.", "total_charge": -1, "method": {"search": "A learned potential (OrbMol-v2), with a correction for the solvent that we fitted to DFT, searched at random for the complexes, intermediates and saddles, with protons passing directly or by way of the other molecules. It kept only paths on which the named etchant breaks the named bond, though a water may bind the centre too, and which leave the cluster's other bonds whole. So an attack by another of the molecules, on another bond or on a capping group may be faster. Most of that search ran on a quicker network that we taught to copy the potential, which then refined the lowest. All structures are closed shells, so no path by way of radicals, or of the solid's own electrons and holes, was searched.", "structures_and_vibrations": "B3LYP-D4 in PySCF, in a C-PCM continuum of water with SMD's radii (but at least 2 Å for metals), then converged the lowest candidates, followed each saddle downhill to both its ends by relaxations in short steps, and gave the vibrations, by differences of its forces. Its basis is def2-SVP on H to F, and def2-TZVP on heavier atoms without the main groups' f functions, with diffuse functions on N, chalcogens and halogens. Every structure, vibration and energy here is from DFT or beyond. ", "energies": "Final energies are single points by PySCF, in the def2-TZVPD basis with density fitting, in SMD's continuum of water at 25 °C, with SMD18's radii for Br and I and at least 2 Å for each metal. Elements past Kr have def2's scalar-relativistic core potentials, and there is no other relativity, no spin–orbit coupling and no counterpoise correction. The second continuum is C-PCM, with 1.2 times the van der Waals radii (1.32 Å for H, and at least 2.4 Å for metals) and no surface tensions. The values in a vacuum are on the same structures. There most ions with two or more negative charges don't bind their last electrons, which only the basis holds in. CCSD(T) is a composite estimate of its basis limit in a vacuum, with ωB97M-V's solvation energy added: Hartree–Fock in quadruple zeta, MP2's correlation extrapolated from triple and quadruple zeta (both by PySCF), and Psi4's DLPNO-CCSD(T) less its local MP2 in triple zeta, with its normal cut-offs, but for a tight one on pairs and looser ones on triples. The bases are jun-cc-pV(n+d)Z for H, B to F and Al to Cl, cc-pwCVnZ for the d block, and aug-cc-pwCVnZ less its highest diffuse shell for the heavier p block, with core potentials from Cu on. The d block's outer cores and the heavier p block's d shells are correlated, and other cores are frozen. On 14 small reactions of ours, the local approximation was 0.014 eV (0.6% of their mean size) from canonical CCSD(T) on average, and at most 0.04 eV (3%), and bound every complex a little too weakly.", "charges_and_bond_orders": "Charges, Wiberg's bond orders (both in intrinsic atomic orbitals) and frontier levels are ωB97M-V's in SMD. Atoms are numbered by their lines in that point's own structure, and angles are in degrees.", "free_energies": "A free energy adds to each method's energy the zero-point and thermal terms of a rigid rotor and harmonic oscillator, with Grimme's free-rotor entropy for soft modes, at 1 mol/L. Each state is the lowest arrangement that was found for it, with no symmetry number or entropy of conformers, so values are for one bond. Changes of conformer and of hydrogen bonds, the moves of protons away from an intermediate's centre or within the reactants' and products' complexes, and a metal's uptake of water are all taken to be fast.", "barriers_and_rates": "The barrier is the largest rise in free energy along the path, from the separate reactants, their complex, or any intermediate that is reached before that rise's top. B3LYP-D4, with estimated thermal terms, judges which minima off the path are so reached. But where such a minimum seemed deep enough to raise the barrier, and its way in lay within about 30 kJ/mol of that top, ωB97M-V at 25 °C settles it for all methods. Every method's barrier is along the path that is lowest by ωB97M-V, which needn't be its own lowest. Rates are Eyring's, with no tunnelling or recrossing. The continuum is that of pure water at 25 °C at every temperature, which is a rough stand-in for a hot or concentrated bath, and its own entropy is counted in the energy. Bringing molecules together costs a gas's entropy here, so a barrier from the separate reactants probably grows too fast with temperature, by roughly 15 kJ/mol in 100 K, and these rates give no reliable activation energy."}, "known_errors": "These calculations missed their check against measurements, in every method. On 31 measured rates of molecules in water, ωB97M-V's barriers are 13 kJ/mol (17%) off on average, which is over a hundredfold in rate. It orders 49 of 53 clearly different pairs of molecules' rates rightly, but its differences are about as far off as the measured ones are large. Against 19 etch rates of Si, Ge and their compounds, each taken as one site's barrier, it's 27 kJ/mol (30%) off, and orders only 16 of 21 clear pairs rightly, so it doesn't predict selectivities. Its 22 activation energies are 30 kJ/mol (51%) too low on average. No molecule tested an oxidation, fluoride's attack on Si, or any bond of Si or Ge but Si–O, and nothing tested HfO₂, ZrO₂, a low-k film or any III–V compound but AlN. Water's own path also runs in such a bath, so a barrier above water's doesn't mean that this etchant slows the step. In our own tests, three new searches in place of the one, with an earlier and less thorough way of following them up, moved 102 barriers by 4 kJ/mol (6%) on average, 13 of them by over 10, and by at most 26. Converging and vibrating the structures again in a triple-zeta basis on every atom moved 21 smaller cases' barriers by 1.2 kJ/mol (1.4%) on average, and by at most 4. The forces leave out the grid's response. Adding it, on a finer grid, moved 34 structures' free energies by 0.3 kJ/mol on average (0.4% of a typical barrier), and by at most 3.", "separate_reactants": {"about": "The zero of every level is the cluster alone at 1 mol/L, and the etchant together with its waters at 1 mol/L, each in the continuum.", "cluster": {"centre": "Ge2", "centre's_charge": 1.38, "centre's_neighbours": [{"atoms": "Ge2–Sn5", "group": "SnH₃, which leaves", "length_ang": 2.672, "bond_order": 0.81, "charge": 0.71}, {"atoms": "Ge2–F1", "group": "F", "length_ang": 1.781, "bond_order": 0.63, "charge": -0.58, "hydrogen_bonds_accepted": 0, "angle_from_the_leaving_atom": 119}, {"atoms": "Ge2–F3", "group": "F", "length_ang": 1.781, "bond_order": 0.63, "charge": -0.58, "hydrogen_bonds_accepted": 0, "angle_from_the_leaving_atom": 119}, {"atoms": "Ge2–F4", "group": "F", "length_ang": 1.781, "bond_order": 0.63, "charge": -0.58, "hydrogen_bonds_accepted": 0, "angle_from_the_leaving_atom": 119}], "highest_filled_eV": -10.815, "lowest_empty_eV": 0.402, "imaginary_modes_counted_as_real_per_cm": ["53i"]}, "etchant_with_its_waters": {"molecules": "OH⁻ + 3 H₂O", "highest_filled_eV": -9.85}}, "mechanism": "associative: the centre takes a new group, and the bond breaks afterwards", "lowest_path_found": [{"point": "the reactants' complex", "molecules": "GeSnH₃F₃ + OH⁻ + 3 H₂O", "free_energy_at_25_C_kJ_per_mol": {"ωB97M-V": 33.3, "PBE0-D3(BJ)": 36.2, "r²SCAN-D4": 31.0, "LC-ωPBE-D3(BJ)": 38.4, "ωB97M-V in C-PCM": 40.2}, "energy_without_thermal_terms_by_ωB97M-V_kJ_per_mol": -27.0, "centre": "Ge2", "centre's_charge": 1.36, "centre's_neighbours": [{"atoms": "Ge2–Sn5", "group": "SnH₃, which leaves", "length_ang": 2.681, "bond_order": 0.8, "charge": 0.7}, {"atoms": "Ge2–F1", "group": "F", "length_ang": 1.786, "bond_order": 0.62, "charge": -0.57, "hydrogen_bonds_accepted": 1, "angle_from_the_leaving_atom": 119}, {"atoms": "Ge2–F3", "group": "F", "length_ang": 1.791, "bond_order": 0.61, "charge": -0.56, "hydrogen_bonds_accepted": 1, "angle_from_the_leaving_atom": 120}, {"atoms": "Ge2–F4", "group": "F", "length_ang": 1.78, "bond_order": 0.64, "charge": -0.58, "hydrogen_bonds_accepted": 0, "angle_from_the_leaving_atom": 119}]}, {"point": "held point 1", "what": "No lower saddle was found for this part, in which Ge2–O7 forms and H17 moves from O7 to O8. In its place this is the structure relaxed with Ge2–O7 held apart, from which DFT falls to the bonded side when it's let go.", "force_left_on_that_bond_eV_per_ang": 0.05, "free_energy_at_25_C_kJ_per_mol": {"ωB97M-V": 38.9, "PBE0-D3(BJ)": 39.6, "r²SCAN-D4": 37.3, "LC-ωPBE-D3(BJ)": 41.3, "ωB97M-V in C-PCM": 46.6}, "energy_without_thermal_terms_by_ωB97M-V_kJ_per_mol": -24.9, "centre": "Ge2", "centre's_charge": 1.37, "centre's_neighbours": [{"atoms": "Ge2–Sn5", "group": "SnH₃, which leaves", "length_ang": 2.676, "bond_order": 0.8, "charge": 0.69}, {"atoms": "Ge2–F1", "group": "F", "length_ang": 1.784, "bond_order": 0.63, "charge": -0.58, "hydrogen_bonds_accepted": 0, "angle_from_the_leaving_atom": 117}, {"atoms": "Ge2–F3", "group": "F", "length_ang": 1.787, "bond_order": 0.61, "charge": -0.57, "hydrogen_bonds_accepted": 1, "angle_from_the_leaving_atom": 121}, {"atoms": "Ge2–F4", "group": "F", "length_ang": 1.779, "bond_order": 0.63, "charge": -0.58, "hydrogen_bonds_accepted": 0, "angle_from_the_leaving_atom": 120}, {"atoms": "Ge2–O7", "group": "OH₂", "length_ang": 3.458, "bond_order": 0.03, "charge": -0.87, "hydrogen_bonds_accepted": 0, "angle_from_the_leaving_atom": 77}]}, {"point": "intermediate 1", "what": "an adduct", "molecules": "GeSnH₄OF₃⁻ + 3 H₂O", "free_energy_at_25_C_kJ_per_mol": {"ωB97M-V": -52.7, "PBE0-D3(BJ)": -46.9, "r²SCAN-D4": -54.0, "LC-ωPBE-D3(BJ)": -51.2, "ωB97M-V in C-PCM": -72.4}, "energy_without_thermal_terms_by_ωB97M-V_kJ_per_mol": -127.9, "centre": "Ge2", "centre's_charge": 1.36, "centre's_neighbours": [{"atoms": "Ge2–Sn5", "group": "SnH₃, which leaves", "length_ang": 2.62, "bond_order": 0.87, "charge": 0.54}, {"atoms": "Ge2–F1", "group": "F", "length_ang": 1.804, "bond_order": 0.58, "charge": -0.6, "hydrogen_bonds_accepted": 0, "angle_from_the_leaving_atom": 122}, {"atoms": "Ge2–F3", "group": "F", "length_ang": 1.956, "bond_order": 0.4, "charge": -0.64, "hydrogen_bonds_accepted": 1, "angle_from_the_leaving_atom": 94}, {"atoms": "Ge2–F4", "group": "F", "length_ang": 1.884, "bond_order": 0.47, "charge": -0.67, "hydrogen_bonds_accepted": 0, "angle_from_the_leaving_atom": 94}, {"atoms": "Ge2–O7", "group": "OH", "length_ang": 1.819, "bond_order": 0.71, "charge": -0.85, "hydrogen_bonds_accepted": 1, "angle_from_the_leaving_atom": 129}]}, {"point": "saddle 1", "what": "Between the two ends of its descents, Ge2–O7 forms and Ge2–Sn5 breaks.", "unstable_mode_per_cm": "47i", "that_mode_mostly_changes": ["Ge2–Sn5"], "free_energy_at_25_C_kJ_per_mol": {"ωB97M-V": 51.2, "PBE0-D3(BJ)": 53.4, "r²SCAN-D4": 34.3, "LC-ωPBE-D3(BJ)": 67.7, "ωB97M-V in C-PCM": 24.9}, "energy_without_thermal_terms_by_ωB97M-V_kJ_per_mol": -23.8, "centre": "Ge2", "centre's_charge": 1.85, "centre's_neighbours": [{"atoms": "Ge2–Sn5", "group": "SnH₃, which leaves", "length_ang": 3.751, "bond_order": 0.09, "charge": -0.15}, {"atoms": "Ge2–F1", "group": "F", "length_ang": 1.805, "bond_order": 0.55, "charge": -0.61, "hydrogen_bonds_accepted": 0, "angle_from_the_leaving_atom": 82}, {"atoms": "Ge2–F3", "group": "F", "length_ang": 1.792, "bond_order": 0.58, "charge": -0.59, "hydrogen_bonds_accepted": 0, "angle_from_the_leaving_atom": 78}, {"atoms": "Ge2–F4", "group": "F", "length_ang": 1.799, "bond_order": 0.56, "charge": -0.6, "hydrogen_bonds_accepted": 0, "angle_from_the_leaving_atom": 80}, {"atoms": "Ge2–O7", "group": "OH₂", "length_ang": 1.902, "bond_order": 0.52, "charge": -0.69, "hydrogen_bonds_accepted": 0, "angle_from_the_leaving_atom": 71}, {"atoms": "Ge2–O8", "group": "OH", "length_ang": 1.78, "bond_order": 0.75, "charge": -0.88, "hydrogen_bonds_accepted": 0, "angle_from_the_leaving_atom": 175}]}, {"point": "intermediate 2", "what": "an intermediate with the bond broken and a new group on the centre", "molecules": "GeH₃O₂F₃ + SnH₃⁻ + 2 H₂O", "free_energy_at_25_C_kJ_per_mol": {"ωB97M-V": 40.2, "PBE0-D3(BJ)": 37.8, "r²SCAN-D4": 23.6, "LC-ωPBE-D3(BJ)": 54.1, "ωB97M-V in C-PCM": 11.8}, "energy_without_thermal_terms_by_ωB97M-V_kJ_per_mol": -35.0, "centre": "Ge2", "centre's_charge": 1.89, "centre's_neighbours": [{"atoms": "Ge2–Sn5", "group": "SnH₃, which leaves", "length_ang": 4.769, "bond_order": 0, "charge": -0.15}, {"atoms": "Ge2–F1", "group": "F", "length_ang": 1.807, "bond_order": 0.56, "charge": -0.62, "hydrogen_bonds_accepted": 0, "angle_from_the_leaving_atom": 134}, {"atoms": "Ge2–F3", "group": "F", "length_ang": 1.774, "bond_order": 0.6, "charge": -0.59, "hydrogen_bonds_accepted": 0, "angle_from_the_leaving_atom": 110}, {"atoms": "Ge2–F4", "group": "F", "length_ang": 1.774, "bond_order": 0.6, "charge": -0.59, "hydrogen_bonds_accepted": 0, "angle_from_the_leaving_atom": 112}, {"atoms": "Ge2–O7", "group": "OH₂", "length_ang": 1.943, "bond_order": 0.47, "charge": -0.71, "hydrogen_bonds_accepted": 0, "angle_from_the_leaving_atom": 56}, {"atoms": "Ge2–O8", "group": "OH", "length_ang": 1.767, "bond_order": 0.79, "charge": -0.86, "hydrogen_bonds_accepted": 0, "angle_from_the_leaving_atom": 42}]}, {"point": "saddle 2", "what": "Between the two ends of its descents, H18 moves from O6 to O9.", "unstable_mode_per_cm": "346i", "that_mode_mostly_changes": ["O6–H18", "O9–H18"], "free_energy_at_25_C_kJ_per_mol": {"ωB97M-V": 49.3, "PBE0-D3(BJ)": 41.3, "r²SCAN-D4": 20.6, "LC-ωPBE-D3(BJ)": 63.8, "ωB97M-V in C-PCM": 26.9}, "energy_without_thermal_terms_by_ωB97M-V_kJ_per_mol": -24.7, "centre": "Ge2", "centre's_charge": 1.87, "centre's_neighbours": [{"atoms": "Ge2–Sn5", "group": "SnH₃, which leaves", "length_ang": 4.886, "bond_order": 0, "charge": -0.08}, {"atoms": "Ge2–F1", "group": "F", "length_ang": 1.784, "bond_order": 0.59, "charge": -0.59, "hydrogen_bonds_accepted": 0, "angle_from_the_leaving_atom": 91}, {"atoms": "Ge2–F3", "group": "F", "length_ang": 1.783, "bond_order": 0.59, "charge": -0.59, "hydrogen_bonds_accepted": 0, "angle_from_the_leaving_atom": 124}, {"atoms": "Ge2–F4", "group": "F", "length_ang": 1.818, "bond_order": 0.55, "charge": -0.62, "hydrogen_bonds_accepted": 0, "angle_from_the_leaving_atom": 141}, {"atoms": "Ge2–O6", "group": "OH", "length_ang": 1.889, "bond_order": 0.55, "charge": -0.78, "hydrogen_bonds_accepted": 1, "angle_from_the_leaving_atom": 47}, {"atoms": "Ge2–O7", "group": "OH", "length_ang": 1.788, "bond_order": 0.74, "charge": -0.85, "hydrogen_bonds_accepted": 1, "angle_from_the_leaving_atom": 55}], "other_changing_bonds": [{"atoms": "O6–H18", "length_ang": 1.288, "bond_order": 0.35}, {"atoms": "O9–H18", "length_ang": 1.146, "bond_order": 0.48}]}, {"point": "intermediate 3", "what": "an intermediate with the bond broken and a new group on the centre", "molecules": "GeH₂O₂F₃⁻ + SnH₃⁻ + H₃O⁺ + H₂O", "free_energy_at_25_C_kJ_per_mol": {"ωB97M-V": 45.8, "PBE0-D3(BJ)": 41.2, "r²SCAN-D4": 21.8, "LC-ωPBE-D3(BJ)": 60.9, "ωB97M-V in C-PCM": 23.3}, "energy_without_thermal_terms_by_ωB97M-V_kJ_per_mol": -32.3, "centre": "Ge2", "centre's_charge": 1.86, "centre's_neighbours": [{"atoms": "Ge2–Sn5", "group": "SnH₃, which leaves", "length_ang": 4.991, "bond_order": 0, "charge": -0.13}, {"atoms": "Ge2–F1", "group": "F", "length_ang": 1.778, "bond_order": 0.6, "charge": -0.59, "hydrogen_bonds_accepted": 0, "angle_from_the_leaving_atom": 163}, {"atoms": "Ge2–F3", "group": "F", "length_ang": 1.837, "bond_order": 0.51, "charge": -0.64, "hydrogen_bonds_accepted": 0, "angle_from_the_leaving_atom": 97}, {"atoms": "Ge2–F4", "group": "F", "length_ang": 1.843, "bond_order": 0.49, "charge": -0.61, "hydrogen_bonds_accepted": 1, "angle_from_the_leaving_atom": 86}, {"atoms": "Ge2–O7", "group": "OH", "length_ang": 1.809, "bond_order": 0.68, "charge": -0.82, "hydrogen_bonds_accepted": 1, "angle_from_the_leaving_atom": 80}, {"atoms": "Ge2–O8", "group": "OH", "length_ang": 1.783, "bond_order": 0.76, "charge": -0.87, "hydrogen_bonds_accepted": 0, "angle_from_the_leaving_atom": 44}]}, {"point": "saddle 3", "what": "Between the two ends of its descents, H18 moves from O9 to Sn5.", "unstable_mode_per_cm": "1317i", "that_mode_mostly_changes": ["O9–H18", "Sn5–H18"], "free_energy_at_25_C_kJ_per_mol": {"ωB97M-V": 48.3, "PBE0-D3(BJ)": 47.6, "r²SCAN-D4": 25.1, "LC-ωPBE-D3(BJ)": 54.4, "ωB97M-V in C-PCM": 17.6}, "energy_without_thermal_terms_by_ωB97M-V_kJ_per_mol": -20.7, "centre": "Ge2", "centre's_charge": 1.86, "centre's_neighbours": [{"atoms": "Ge2–Sn5", "group": "SnH₄, which leaves", "length_ang": 4.464, "bond_order": 0, "charge": 0.11}, {"atoms": "Ge2–F1", "group": "F", "length_ang": 1.829, "bond_order": 0.52, "charge": -0.63, "hydrogen_bonds_accepted": 0, "angle_from_the_leaving_atom": 48}, {"atoms": "Ge2–F3", "group": "F", "length_ang": 1.834, "bond_order": 0.51, "charge": -0.64, "hydrogen_bonds_accepted": 0, "angle_from_the_leaving_atom": 135}, {"atoms": "Ge2–F4", "group": "F", "length_ang": 1.783, "bond_order": 0.6, "charge": -0.59, "hydrogen_bonds_accepted": 0, "angle_from_the_leaving_atom": 133}, {"atoms": "Ge2–O6", "group": "OH", "length_ang": 1.806, "bond_order": 0.7, "charge": -0.84, "hydrogen_bonds_accepted": 1, "angle_from_the_leaving_atom": 82}, {"atoms": "Ge2–O7", "group": "OH", "length_ang": 1.797, "bond_order": 0.72, "charge": -0.84, "hydrogen_bonds_accepted": 1, "angle_from_the_leaving_atom": 59}], "other_changing_bonds": [{"atoms": "Sn5–H18", "length_ang": 1.99, "bond_order": 0.57}, {"atoms": "O9–H18", "length_ang": 1.261, "bond_order": 0.36}]}, {"point": "the products' complex", "molecules": "GeH₂O₂F₃⁻ + SnH₄ + 2 H₂O", "free_energy_at_25_C_kJ_per_mol": {"ωB97M-V": -53.1, "PBE0-D3(BJ)": -36.9, "r²SCAN-D4": -54.8, "LC-ωPBE-D3(BJ)": -53.2, "ωB97M-V in C-PCM": -75.7}, "energy_without_thermal_terms_by_ωB97M-V_kJ_per_mol": -117.4, "centre": "Ge2", "centre's_charge": 1.84, "centre's_neighbours": [{"atoms": "Ge2–Sn5", "group": "SnH₄, which leaves", "length_ang": 4.397, "bond_order": 0, "charge": 0.63}, {"atoms": "Ge2–F1", "group": "F", "length_ang": 1.882, "bond_order": 0.46, "charge": -0.62, "hydrogen_bonds_accepted": 1}, {"atoms": "Ge2–F3", "group": "F", "length_ang": 1.828, "bond_order": 0.52, "charge": -0.64, "hydrogen_bonds_accepted": 0}, {"atoms": "Ge2–F4", "group": "F", "length_ang": 1.786, "bond_order": 0.58, "charge": -0.6, "hydrogen_bonds_accepted": 0}, {"atoms": "Ge2–O7", "group": "OH", "length_ang": 1.775, "bond_order": 0.78, "charge": -0.89, "hydrogen_bonds_accepted": 0}, {"atoms": "Ge2–O8", "group": "OH", "length_ang": 1.792, "bond_order": 0.74, "charge": -0.88, "hydrogen_bonds_accepted": 0}]}], "barrier": {"at_25_C_kJ_per_mol": {"ωB97M-V": 103.9, "PBE0-D3(BJ)": 100.3, "r²SCAN-D4": 88.3, "LC-ωPBE-D3(BJ)": 118.9, "ωB97M-V in C-PCM": 99.3}, "range_over_the_methods_kJ_per_mol": 30.6, "that_range_as_percent_of_ωB97M-V's_barrier": 29, "by_ωB97M-V_it_runs": "from intermediate 1 to saddle 1", "its_parts_by_ωB97M-V_kJ_per_mol": {"energy_in_a_vacuum": 100.8, "the_continuum": 3.3, "zero_point_energy": -5.1, "thermal_enthalpy": -4.8, "minus_T_times_entropy": 9.7}, "the_same_rise_by_the_structures'_B3LYP-D4_kJ_per_mol": 124.8}, "rates": [{"celsius": 25, "barrier_by_ωB97M-V_kJ_per_mol": 103.9, "log10_of_the_rate_per_second_with_1_mol_per_L_of_etchant": {"ωB97M-V": -5.4, "PBE0-D3(BJ)": -4.8, "r²SCAN-D4": -2.7, "LC-ωPBE-D3(BJ)": -8.0, "ωB97M-V in C-PCM": -4.6}, "log10_of_the_dilute_rate_constant_from_the_separate_reactants_by_ωB97M-V_L_per_mol_s": 3.8}, {"celsius": 80, "barrier_by_ωB97M-V_kJ_per_mol": 105.3, "log10_of_the_rate_per_second_with_1_mol_per_L_of_etchant": {"ωB97M-V": -2.7, "PBE0-D3(BJ)": -2.2, "r²SCAN-D4": -0.4, "LC-ωPBE-D3(BJ)": -4.9, "ωB97M-V in C-PCM": -2.2}}], "net_reaction": {"about": "That bond's reaction with the neutral reagent, between separate molecules in the continuum with no explicit water, each at 1 mol/L but for water, which is pure. Against eight measured equilibria, ωB97M-V's net reactions are 28 kJ/mol (109%) too favourable for the four in which HF replaces a borate's OH, and 6 (47%) off on average for the rest.", "smiles": "O + [F][Ge]([F])([F])[SnH3] >> [OH][Ge]([F])([F])[F] + [SnH4]", "free_energy_at_25_C_kJ_per_mol": {"ωB97M-V": 50.0, "PBE0-D3(BJ)": 55.5, "r²SCAN-D4": 43.6, "LC-ωPBE-D3(BJ)": 45.9, "CCSD(T)": 48.6, "ωB97M-V in C-PCM": 32.6}, "energy_without_thermal_terms_by_ωB97M-V_kJ_per_mol": 69.4}, "other_saddles_or_held_points": {"about": "These are the structures' own B3LYP-D4 energies, with no thermal terms, above the reactants' complex. None is on the paths above.", "list": [{"between": ["intermediate 1", "an adduct"], "is_a_saddle": true, "energy_kJ_per_mol": -54.0, "changing_bonds_ang": ["Ge–O 2.86"]}, {"between": ["intermediate 3", "an adduct"], "is_a_saddle": true, "energy_kJ_per_mol": 34.4, "changing_bonds_ang": ["Ge–Sn 3.79", "O–H 1.47", "O–H 1.05"]}, {"between": ["intermediate 3", "intermediate 1"], "is_a_saddle": true, "energy_kJ_per_mol": 35.4, "changing_bonds_ang": ["Ge–Sn 3.56", "O–H 1.49", "O–H 1.04"]}]}, "starts_in_the_search": 7827, "series": ["MF₃–M′H₃, in which what changes is the elements M and M′", "GeF₃–SnH₃ with each etchant"], "structures_ang": {"the separate cluster": ["F -0.847 2.278 -0.746", "Ge 0.200 1.126 0.120", "F 0.111 1.844 1.748", "F 1.783 1.776 -0.376", "Sn -0.265 -1.490 -0.158", "H 0.107 -1.752 -1.793", "H 0.819 -2.170 0.957", "H -1.908 -1.612 0.249"], "the reactants' complex": ["F -0.629 -1.360 -1.913", "Ge -1.698 -0.818 -0.588", "F -1.742 0.927 -0.986", "F -3.257 -1.276 -1.315", "Sn -1.174 -1.590 1.926", "O 0.873 1.872 -2.076", "O 2.106 -1.497 -0.728", "O 1.906 0.959 0.164", "O -0.166 1.950 1.424", "H -2.229 -0.605 2.818", "H 0.480 -1.274 2.096", "H -1.606 -3.232 1.857", "H -0.067 1.672 -1.943", "H 1.284 -1.592 -1.234", "H 2.062 -0.550 -0.366", "H 1.308 1.542 -1.223", "H 2.744 1.393 0.378", "H -0.854 1.904 0.744", "H 0.658 1.576 0.963"], "held point 1": ["F -2.072 0.223 3.612", "Ge -1.732 0.212 1.860", "F -1.529 -1.553 1.670", "F -3.406 0.363 1.275", "Sn 0.146 1.911 0.995", "O 1.133 -2.273 0.667", "O -1.641 -0.391 -1.544", "O 0.851 -1.140 -1.679", "O 2.536 0.830 -1.965", "H -0.422 2.356 -0.539", "H 1.553 0.966 1.031", "H 0.059 3.130 2.177", "H 0.273 -2.127 1.091", "H 2.644 1.181 -1.069", "H -1.608 0.573 -1.469", "H 0.966 -1.786 -2.391", "H -0.665 -0.677 -1.614", "H 1.882 0.056 -1.857", "H 1.032 -1.852 -0.250"], "intermediate 1": ["F 0.227 2.407 2.667", "Ge -0.253 1.332 1.300", "F 1.639 0.853 1.182", "F -1.997 2.034 1.414", "Sn -1.036 -1.136 1.704", "O -1.440 0.737 -2.240", "O -0.054 2.228 -0.270", "O 2.314 -0.901 -0.708", "O -0.011 -1.656 -1.957", "H -1.650 -1.222 3.299", "H -2.274 -1.481 0.577", "H 0.281 -2.205 1.506", "H -0.999 1.313 -1.580", "H -0.462 -2.248 -1.336", "H 0.864 2.137 -0.574", "H 2.895 -0.433 -1.327", "H -0.968 -0.122 -2.150", "H 2.095 -0.237 -0.010", "H 0.828 -1.400 -1.497"], "saddle 1": ["F 0.747 0.742 -2.300", "Ge 0.286 -0.921 -1.771", "F -1.134 -0.843 -2.863", "F -0.495 -2.278 -0.887", "Sn -2.183 1.001 0.298", "O 1.397 2.021 0.498", "O 1.090 -0.464 -0.110", "O 1.514 -1.898 -2.612", "O 0.149 -1.325 2.123", "H -1.202 2.408 0.902", "H -2.036 0.189 1.918", "H -3.711 1.807 0.805", "H 0.466 2.276 0.691", "H 1.246 0.530 0.086", "H 0.708 -0.886 0.743", "H 2.092 -1.347 -3.163", "H 1.861 2.103 1.347", "H -0.711 -0.847 2.157", "H -0.085 -2.267 2.138"], "intermediate 2": ["F 0.900 -4.068 0.834", "Ge 0.212 -2.401 0.727", "F -1.291 -3.074 0.067", "F 0.416 -2.214 2.479", "Sn 1.426 1.565 -1.628", "O 0.412 1.300 1.936", "O -0.766 -0.725 0.822", "O 1.485 -1.857 -0.370", "O -1.984 0.115 -1.307", "H -0.265 1.949 -2.169", "H 2.089 2.903 -2.623", "H 1.230 2.668 -0.199", "H 0.730 1.868 1.198", "H -1.240 -0.403 -0.018", "H -0.300 0.067 1.259", "H 1.398 -0.922 -0.670", "H -0.221 1.851 2.424", "H -2.819 0.556 -1.084", "H -1.410 0.824 -1.677"], "saddle 2": ["F 1.637 -1.362 -2.599", "Ge 1.184 0.116 -1.710", "F 2.402 1.229 -1.032", "F 1.306 1.040 -3.270", "Sn -2.040 -2.356 1.005", "O 1.340 -0.840 -0.088", "O -0.543 0.550 -1.541", "O -0.532 2.430 0.589", "O 0.544 0.394 1.849", "H -0.401 -2.758 0.325", "H -2.119 -0.878 -0.043", "H -1.273 -1.363 2.331", "H 0.729 -1.618 -0.054", "H -1.421 2.680 0.885", "H -1.025 -0.058 -0.928", "H 0.098 1.216 1.458", "H -0.665 1.950 -0.258", "H 0.973 -0.165 0.946", "H -0.197 -0.208 2.136"], "intermediate 3": ["F 0.175 -3.423 1.973", "Ge 0.160 -2.135 0.747", "F 0.157 -3.414 -0.572", "F 0.126 -0.904 2.118", "Sn 1.514 1.684 -2.167", "O -0.098 1.735 1.592", "O -1.473 -1.553 0.231", "O 1.701 -1.430 0.193", "O -1.732 0.983 -0.170", "H -0.307 1.482 -2.117", "H 1.287 3.402 -2.683", "H 1.546 2.206 -0.428", "H 0.626 1.974 0.969", "H -1.797 -2.081 -0.518", "H -1.684 -0.032 -0.053", "H 2.003 -1.878 -0.614", "H 0.128 0.829 1.904", "H -1.128 1.361 0.602", "H -1.204 1.193 -1.007"], "saddle 3": ["F 1.123 1.956 0.318", "Ge 0.547 0.917 1.708", "F 0.008 -0.079 3.150", "F 0.945 2.247 2.827", "Sn -0.181 0.717 -2.691", "O 1.829 -0.290 1.304", "O -1.118 0.814 1.040", "O -1.594 -1.843 0.367", "O 0.802 -1.718 -0.789", "H -1.338 1.714 -1.800", "H -1.123 0.508 -4.164", "H 0.879 2.003 -3.246", "H 1.878 -0.963 2.004", "H -1.542 -0.909 0.680", "H -1.165 1.253 0.170", "H -1.660 -2.378 1.173", "H -0.088 -1.905 -0.358", "H 0.492 -0.813 -1.610", "H 1.305 -1.231 -0.081"], "the products' complex": ["F -1.676 -0.156 1.449", "Ge -1.185 1.601 0.984", "F -0.836 3.351 0.590", "F -2.153 2.143 2.384", "Sn 1.390 0.070 -2.235", "O 1.528 -1.275 1.547", "O 0.540 1.299 1.277", "O -2.038 1.430 -0.583", "O -0.732 -2.489 0.502", "H 1.874 -0.251 -3.849", "H 1.108 1.747 -2.056", "H 2.643 -0.424 -1.176", "H 2.194 -1.226 0.843", "H 0.774 0.349 1.420", "H -0.638 -2.405 -0.460", "H -2.378 0.526 -0.676", "H -0.038 -0.806 -1.898", "H 0.806 -1.826 1.160", "H -1.182 -1.659 0.777"]}, "run_times": ["search by a learned potential (OrbMol-v2) plus a model of solvation, 2 runs (11 to 19 atoms): 298 to 961 s each on 16 vCPUs (AMD EPYC).", "convergence of saddles, with the descents to their ends, by B3LYP-D4 in C-PCM water, in PySCF, 7 runs (19 atoms): 262 to 1,085 s each on 8 vCPUs (AMD EPYC, Intel Xeon).", "relaxation of the lowest candidates by B3LYP-D4 in C-PCM water, in PySCF, 6 runs (19 atoms): 31 to 430 s each on 8 vCPUs (AMD EPYC, Intel Xeon).", "vibrations by B3LYP-D4 in C-PCM water, in PySCF, 9 runs (19 atoms): 291 to 479 s each on 16 vCPUs (AMD EPYC, Intel Xeon).", "def2-TZVPD single points in PySCF, in four functionals in SMD water, and in ωB97M-V also in C-PCM and a vacuum, 17 runs (3 to 19 atoms): 18 to 641 s each on 4 vCPUs (AMD EPYC, Intel Xeon).", "search by a learned potential (OrbMol-v2) plus a model of solvation, 4 runs (3 to 8 atoms): 10 to 133 s each on 4 vCPUs (AMD EPYC).", "relaxation of the lowest candidates by B3LYP-D4 in C-PCM water, in PySCF, 5 runs (3 to 11 atoms): 13 to 182 s each on 4 vCPUs (AMD EPYC).", "vibrations by B3LYP-D4 in C-PCM water, in PySCF, 5 runs (3 to 11 atoms): 7 to 142 s each on 4 vCPUs (AMD EPYC)."]}